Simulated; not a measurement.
{"formula": "Rb2Mg3CdF12", "space_group": "R-3m", "property": "refractive index and optical absorption", "method": {"name": "r²SCAN by independent particles, moved to HSE06's gap, without excitons, local fields, phonons or spin–orbit coupling", "program": "dft", "known_error": "Our tests don't cover a spectrum that fails its checks."}, "notes": ["Coordinates of k are in the reciprocal axes of the conventional cell.", "The remaining notes are on the crystal's structure and ground state.", "r²SCAN can choose the wrong magnetic order, or give one to a crystal that really has none."], "caution": "Some of these results are doubtful; see the notes after them.", "structure": {"cell": {"a": 7.266, "c": 18.372}, "sites": [["Rb", "6c", 0, 0, 0.3944], ["Mg", "9d", 0.5, 0, 0.5], ["Cd", "3a", 0, 0, 0], ["F", "18h", 0.1302, 0.8698, 0.1842], ["F", "18h", 0.1424, 0.8576, 0.942]], "relaxed_in": "r²SCAN", "starting_structure": "a calculated one from the Alexandria database"}, "values": {"refractive_index_at_589_nm": null, "onset_of_direct_absorption_at_1_per_μm_eV": null}, "ground_state": {"method": "r²SCAN", "program": "dft", "energy_above_hull_meV_per_atom": 80, "magnetic_order": "ferromagnetic"}, "notes_on_the_results": {"notes": ["The unshifted direct gap is under 0.15 eV. The dipoles grow as one over that gap, and a shift doesn't shrink them, so the absorption near the edge can be far too high. So none of the figures in these notes is given as a value.", "Optical spectrum by independent particles, in the DFT code with r²SCAN, without excitons, local fields, phonons or spin–orbit coupling. Every transition is moved up by 0.62 eV, which makes the least direct gap 0.75 eV, as in HSE06. The band gap in HSE06 is 0.72 eV, and without phonons nothing is absorbed between the two.", "The transition across r²SCAN's least direct gap, at a point near k = (0.25, 0.25, 0), is forbidden or nearly so: its Kane energy 2|p|²/m is under 0.01 eV. No transition at that point up to 3.0 eV higher has a mean Kane energy of 1 eV. But absorption is strong just above that gap, from transitions at other k-points, so this one doesn't describe the edge, which is given no Kane energy.", "Averaged over polarisations, absorption reaches 1 per μm (10⁴ cm⁻¹) at 0.75 eV, which is 0.03 eV above the band gap of 0.72 eV, and 10 per μm at 0.79 eV. At 589 nm (2.10 eV) it is 23 per μm.", "Up to 8 eV, the mean ε₂, smoothed by 0.1 eV, has peaks of 17 at 0.9 eV, 12 at 1.3 eV and 1.5 at 3.3 eV.", "With the ions held, the mean permittivity is 8.63 in the static limit, for a long-wave index of 2.94 and a birefringence of 0.174. At 589 nm the mean refractive index is 0.44 (0.49 across c and 0.35 along c), with a birefringence of 0.146. That photon's energy lies above the direct gap, so the index there is the real part of a complex one, and can change fast with the wavelength. The mean index doesn't rise from 656 nm to 486, where it is 1.05 and 0.56, so it has no Abbe number.", "Sunlight (AM1.5G) offers 59.5 mA/cm² above the band gap of 0.72 eV, of which a film 500 nm thick on a mirror, with no reflection at its front, absorbs 57.5. With only the radiative loss of a perfect absorber with that gap, the film's efficiency would be 23.5%.", "The shift exceeds the gap that it corrects, so the strength of the absorption near the edge is uncertain. In a magnet one shift for all transitions is crude, and those within an ion's own shell, which colour many such crystals, are missing.", "The remaining notes are on the crystal's structure and ground state.", "In r²SCAN, a gap as narrow as this crystal's is often half the real one, or less."]}, "run_times": {"this_property": ["HSE06 single point with band energies, 2 runs (18 atoms, 3×3×3 k-mesh, spin-polarised): 37 s (bands at 5 k-points) and 38 s (bands at 7 k-points) on 16 vCPUs.", "r²SCAN single point with independent-particle optics (18 atoms, 196 k-points, 136 bands, k·p interpolation between the k-points, spin-polarised): 65 s on 16 vCPUs (Intel Xeon).", "r²SCAN single point with independent-particle optics (18 atoms, 196 k-points, 1 k-point for the optics, 22 empty bands, spin-polarised): 31 s on 16 vCPUs (Intel Xeon).", "Together these used 46 vCPU-minutes."]}}